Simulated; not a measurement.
{"formula": "K3Tl3MnO8", "space_group": "R-3m", "property": "relaxed structure and formation energy", "method": {"name": "r²SCAN", "program": "our DFT code", "known_error": "On oxides and halides in our tests, it missed measured formation enthalpies by 0.07 eV per atom and volumes by 1% on average. Its competing phases and elements may have used any of our builds. Put on one zero, their energies agreed within 0.13 meV per atom in nine of ten, but about one magnetic run in fifty ended in another state."}, "notes": ["A learned potential took the relaxation's first steps, and DFT finished it. No distortion of lower symmetry was looked for, except any that an order of spins or orbitals brings, so the crystal may be unstable against one.", "The values with spin–orbit coupling rest on a further run, with no atom moved and the spins started along c. All the others leave it out. In our tests on six compounds, our DFT code and VASP differed by 0.01 eV per atom on average in the coupling's effect on the formation energy.", "The hull is built from a list of measured and predicted phases of these elements, in the same method. Most of those were relaxed by a learned potential and then loosely by DFT, which in a few left the potential's cell as it was.", "In our tests the cohesive energies of 22 transition metals missed by 0.4 eV per atom on average, and a compound carries its elements' errors in proportion.", "Without spin–orbit coupling, which lowers free atoms of Tl, Pb, Bi and Po, the cohesive energy is too high.", "A label such as O1 counts that element's sites, in the structure's order.", "Our list of phases has no other structure of this formula, so none was compared.", "Its gap is called direct or indirect in the zone of the magnetic cell, which is twice as large as the crystal's primitive cell and folds its bands.", "r²SCAN can choose the wrong magnetic order, or give one to a crystal that really has none."], "caution": "Some of these results are doubtful; see the notes after them.", "values": {"formation_energy_eV_per_atom": -1.331, "energy_above_hull_meV_per_atom": 45, "cohesive_energy_eV_per_atom": 3.65, "band_gap_eV": 1.39, "gap_is_direct": false, "least_direct_gap_eV": 1.5, "density_g_per_cm3": 6.45, "volume_Å3_per_atom": 15.68, "magnetic_order": "antiferromagnetic", "kind_of_order_is_decided_in_this_method": true, "net_moment_μB_per_formula_unit": 0.0, "formation_energy_with_spin_orbit_eV_per_atom": -1.312, "band_gap_with_spin_orbit_eV": 1.39, "dimensions_of_bonding": 3, "is_polar": false, "nearest_neighbours_Å": {"Mn–O": 1.95, "Tl–O": 2.26, "K–O": 2.7}, "neighbours": {"K": "6 O at 2.70 Å", "Tl": "6 O (2 at 2.26 and 4 at 2.33 Å) [TlO₆ octahedron, angles 71 to 109°]", "Mn": "6 O at 1.95 Å [MnO₆ octahedron]", "O1": "3 Tl at 2.26 Å and 3 K at 2.70 Å", "O2": "1 Mn at 1.95 Å, 2 Tl at 2.33 Å and 2 K at 2.70 Å"}, "shortest_distances_of_other_pairs_Å": {"K–K": 3.31, "Tl–Tl": 3.31, "Tl–Mn": 3.31, "K–Tl": 3.64, "K–Mn": 3.64}, "lowest_mixture_of_other_formulas": [{"formula": "K3MnO4", "space_group": "Pnma", "share_of_atoms": 0.533, "formation_energy_eV_per_atom": -1.902, "structure_is_by_analogy": true}, {"formula": "Tl2O3", "space_group": "Ia-3", "share_of_atoms": 0.389, "formation_energy_eV_per_atom": -0.783, "structure_is_from": "the Materials Project"}, {"formula": "Tl4O3", "space_group": "P2_1/m", "share_of_atoms": 0.078, "formation_energy_eV_per_atom": -0.727, "structure_is_from": "the Materials Project"}], "energy_above_that_mixture_meV_per_atom": 45}, "structure": {"cell": {"a": 6.618, "c": 18.601}, "sites": [["K", "9d", 0.5, 0, 0.5], ["Tl", "9e", 0.5, 0, 0], ["Mn", "3a", 0, 0, 0], ["O", "6c", 0, 0, 0.2689], ["O", "18h", 0.1422, 0.8578, 0.0576]], "relaxed_in": "r²SCAN", "before_relaxation": {"source": "a calculated one from the Alexandria database", "space_group": "R-3m", "cell": {"a": 6.728, "c": 18.851}, "sites": [["K", "9d", 0.5, 0, 0.5], ["Tl", "9e", 0.5, 0, 0], ["Mn", "3a", 0, 0, 0], ["O", "6c", 0, 0, 0.2688], ["O", "18h", 0.1436, 0.8564, 0.0582]]}}, "notes_on_the_results": {"notes": ["Through its 6 O, Tl shares edges with 4 Tl and 2 Mn. Through its 6 O, Mn shares edges with 6 Tl. That count leaves out K.", "The formation energy is relative to bcc K, hcp Tl, antiferromagnetic δ-Mn (lower in r²SCAN than its usual form) and O₂ molecules.", "Without a U, the gap in r²SCAN of a compound with moments on an open d shell can be several times too narrow."]}, "run_times": {"relaxation_and_ground_state": ["The learned potential PET-OMat, first guess at the structure, which DFT may not use (15 atoms): 10 s on 4 vCPUs (AMD EPYC).", "Our DFT code, r²SCAN single point, 5 runs: from 9 s (15 atoms, 50 k-points, light settings) to 31 s (30 atoms, 25 k-points, spin-polarised, light settings) on 4 vCPUs (Intel Xeon), summing to 93 s.", "Our DFT code, r²SCAN single point, 5 runs (spin-polarised): from 5 s (15 atoms, 200 k-points) to 18 s (30 atoms, 100 k-points) on 16 vCPUs, summing to 63 s.", "Our DFT code, r²SCAN relaxation (15 atoms, 50 k-points, spin-polarised, 5 steps): 14 s on 16 vCPUs (Intel Xeon).", "Our DFT code, r²SCAN single point with band energies, 3 runs (30 atoms, spin-polarised): from 14 s (15 k-points, bands at 12 k-points) to 71 s (100 k-points, bands at 64 k-points) on 16 vCPUs (Intel Xeon), summing to 2.0 min.", "Our DFT code, r²SCAN+SOC single point with band energies (30 atoms, 15 k-points, bands at 12 k-points): 43 s on 16 vCPUs (Intel Xeon).", "Together these used 71 vCPU-minutes."]}}